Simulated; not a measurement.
{"formula": "HfSnF6", "space_group": "Fm-3m", "property": "dielectric response", "method": {"name": "r²SCAN perturbation theory, at 0 K", "program": "dft", "known_error": "In our tests against measurements, in r²SCAN, electronic permittivities under 5, in transition metals' compounds, were typically 10% off (4 crystals), and static ones under 20 were 4% off (85, mostly measured at room temperature)."}, "notes": ["The indices and the reflectance, at normal incidence, hold well below the gap and above the vibrations, and the polarisability is by Clausius and Mossotti's relation.", "Tensors have x along a and y in the plane of a and b, and a Born tensor is that of the atom at its site's listed position, with a row for each direction of the field.", "The listed frequencies are harmonic, at Γ and transverse, with each degenerate set given once, and a negative one is imaginary. Stability away from Γ wasn't calculated.", "The values leave out spin–orbit coupling.", "The remaining notes are on the crystal's structure and ground state.", "The gap of a halide in r²SCAN is typically 25 to 35% too narrow, by our tests.", "With spin–orbit coupling a gap in r²SCAN is usually too narrow, so it needn't be nearer the real one than the gap without."], "caution": "Some of these results are doubtful; see the notes after them.", "values": {"static_permittivity": 13.2, "electronic_permittivity": 2.26, "ionic_permittivity": 10.9, "refractive_index": 1.5, "principal_refractive_indices": [1.505, 1.505, 1.505], "birefringence": 0.0, "reflectance_below_the_gap": 0.041, "electronic_polarisability_Å3_per_formula_unit": 12.1, "static_permittivity_tensor": [[13.2, 0, 0], [0, 13.2, 0], [0, 0, 13.2]], "electronic_permittivity_tensor": [[2.26, 0, 0], [0, 2.26, 0], [0, 0, 2.26]], "born_charges_e": [{"site": "Hf", "mean": 5.13}, {"site": "Sn", "mean": 3.37}, {"site": "F", "mean": -1.42, "tensor": [[-3.22, 0, 0], [0, -0.51, 0], [0, 0, -0.51]]}], "infrared_active_frequencies_cm-1": [99, 171, 382], "permittivity_that_each_adds": [8.77, 0.0, 2.17], "other_optical_frequencies_cm-1": [-16, 101, 216, 473, 618], "highest_polar_longitudinal_frequency_cm-1": 553}, "structure": {"cell": {"a": 8.804}, "sites": [["Hf", "4a", 0, 0, 0], ["Sn", "4b", 0.5, 0.5, 0.5], ["F", "24e", 0.2277, 0, 0]], "relaxed_in": "r²SCAN", "starting_structure": "a calculated one, made by putting other elements into a structure from the Materials Project or the Crystallography Open Database and relaxing it with the learned potential PET-OMat"}, "ground_state": {"method": "r²SCAN", "program": "dft", "energy_above_hull_meV_per_atom": 75, "magnetic_order": "none"}, "notes_on_the_results": {"notes": ["Of the 10.9 that the ions add to the mean permittivity, 8.77 comes from the vibration at 99 cm⁻¹ (kinetic energy 64% Sn and 31% F) and 2.17 from that at 382 cm⁻¹ (77% F and 22% Hf).", "The lowest optical vibration's kinetic energy is 100% F, and the highest one's 100% F.", "The lowest frequency is too near zero to tell whether the crystal would distort, since for such a vibration a real one under 29 cm⁻¹ can't be told from an imaginary one.", "The structure's symmetry forbids piezoelectricity.", "The remaining notes are on the crystal's structure and ground state.", "The crystal lies 75 meV per atom above another structure of this formula, one built by analogy with a form of ZrSnF₆, in space group P2/c."]}, "run_times": {"this_property": ["r²SCAN DFPT Γ-point phonons, permittivity and Born charges with their ground state (8 atoms, 4×4×4 k-mesh, further k-points of its own for the field's response): 31 s on 4 vCPUs (AMD EPYC)."]}}